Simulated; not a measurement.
{"formula": "Gd2GeO5", "space_group": "C2/c", "property": "orbital make-up of the electronic states", "method": {"name": "r²SCAN, with Löwdin's projections of the states", "program": "our DFT code", "known_error": "In our tests on 61 crystals, our DFT code and VASP agreed within 0.05 eV on a centre and 1 point on a share nine times in ten, but another choice of orbitals often changes a share by 10 to 60% of itself, and typically moves a centre by 0.1 eV, or by 0.3 for an early metal's d and 0.7 for a metal's p."}, "notes": ["Our DFT code projects the states on free atoms' orbitals, made orthogonal by Löwdin's method, and our own script averages over energy, so counts and shares are approximate.", "A shell's centre is the mean energy of the middle 80% of its filled states, over all its element's atoms, and its marks are the means around their 10% and 90% points. Its count includes its share of the bonds, so a formally empty shell has one too.", "What a shell has below the lowest energy that is counted, as in the 2s bands of N, O and F, is left out, so its count can be short.", "r²SCAN puts Gd's filled 4f states about 3 eV too high, and its empty ones too low.", "Energies are from the valence-band top, and states are counted down to −12 eV, or −17 for Ge 4s. A shell may have gaps between its marks, so its centre is a mean and needn't be a level. Weight in a distant band can pull a mark far out, and the centre too.", "The shares of the highest filled and the lowest empty state are means over any states that are degenerate with them. Those within 0.3 eV can differ, since a flatter band nearby can outweigh that state.", "The d shell of Gd is wide enough to take in part of the neighbours' states, so its weight in the filled states can be too high.", "These states are calculated without spin–orbit coupling, which would split Gd 4f.", "The remaining notes are on the crystal's structure and ground state.", "The gap in r²SCAN is typically 20 to 30% too narrow, by our tests.", "r²SCAN can choose the wrong magnetic order, or give one to a crystal that really has none."], "caution": "Some of these results are doubtful; see the notes after them.", "structure": {"cell": {"a": 15.022, "b": 6.914, "c": 10.613, "beta": 121.88}, "sites": [["Gd", "8f", 0.0351, 0.2434, 0.4636], ["Gd", "8f", 0.1381, 0.1296, 0.8358], ["Ge", "8f", 0.1839, 0.4064, 0.3095], ["O", "8f", 0.0171, 0.0965, 0.8978], ["O", "8f", 0.0848, 0.4987, 0.6388], ["O", "8f", 0.1163, 0.2036, 0.3199], ["O", "8f", 0.198, 0.1513, 0.674], ["O", "8f", 0.203, 0.4299, 0.9473]], "relaxed_in": "r²SCAN", "starting_structure": "a calculated one from the Open Quantum Materials Database"}, "values": {"filled_shells": {"Gd 5d": {"electrons_per_atom": 1.1, "centre_eV": -2.23, "lower_mark_eV": -4.2, "upper_mark_eV": -0.8}, "Gd 4f": {"electrons_per_atom": 7.1, "centre_eV": -2.02, "lower_mark_eV": -2.4, "upper_mark_eV": -1.3}, "Ge 4s": {"electrons_per_atom": 0.5, "centre_eV": -6.48, "lower_mark_eV": -8.0, "upper_mark_eV": -5.9}, "Ge 4p": {"electrons_per_atom": 1.0, "centre_eV": -3.72, "lower_mark_eV": -4.2, "upper_mark_eV": -2.2}, "O 2p": {"electrons_per_atom": 4.9, "centre_eV": -1.83, "lower_mark_eV": -4.3, "upper_mark_eV": -0.4}}, "shares_within_0.3_eV_of_the_valence_band_top_percent": {"O 2p": 84, "Gd 4f": 10, "Gd 5d": 3, "the rest": 3}, "shares_within_0.3_eV_of_the_conduction_band_bottom_percent": {"Gd 4f": 35, "Ge 4s": 6, "O 2p": 6, "Gd 5d": 4, "Ge 4p": 1, "the rest": 48}, "shares_of_the_highest_filled_state_percent": {"O 2p": 83, "Gd 4f": 10, "Gd 5d": 4, "the rest": 3}, "shares_of_the_lowest_empty_state_percent": {"Gd 4f": 13, "Ge 4s": 8, "O 2p": 6, "Gd 5d": 3, "the rest": 69}}, "ground_state": {"method": "r²SCAN", "program": "our DFT code", "energy_above_hull_meV_per_atom": 0, "magnetic_order": "antiferromagnetic"}, "notes_on_the_results": {"notes": ["The rest of the states lies in shells that aren't named, such as most elements' outer s, or in no orbital, as between the atoms. At the conduction-band bottom it is so large that the named shells are a poor description. Most metals' empty p shells aren't projected on, so their neighbours' counts and shares take in part of that weight."]}, "run_times": {"this_property": ["Our DFT code, r²SCAN single point with density of states (32 atoms, 5×5×5 k-mesh, 10×10×10 k-mesh for the density of states, spin-polarised): 18 min on 16 vCPUs (AMD EPYC)."]}}